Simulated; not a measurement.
{"step": "COH* → OH* + C*", "face": "Ir(100)", "about": "Part of a network of reactions for the thermal atomic layer deposition of Ir on itself. The slab was cut from the crystal at rev-vdW-DF2's lattice (a = 3.859 Å), and is 7.7 Å thick, with its lowest 60% of atoms held. In rev-vdW-DF2 its surface energy is 22% above that of the lowest face that was tried, (111). In rev-vdW-DF2's tests of this slab with Cl, CO and an adatom, a finer k-mesh than the energies' moved an energy of adsorption by up to 0.009 eV (0.5%), a wider cell (where the site was the same) by 0.02 eV (0.9%), and more held layers by 0.06 eV (3.3%), where the percentages are of those energies' mean size. This face is as it was cut. A real clean Ir(100) takes on a denser, nearly hexagonal top layer, which many adsorbates undo, and which wasn't calculated.", "method": "Plane-wave PAW DFT in our DFT code. rev-vdW-DF2 made the structures and vibrations, from starts that learned potentials proposed, and r²SCAN+rVV10, optB88-vdW and RPBE are single points on those structures. optB88-vdW is close kin to rev-vdW-DF2, so their agreement shows little, and RPBE has no dispersion, so it binds large fragments too weakly. A star marks what is adsorbed. Each fragment is alone in its cell on a clean face, where a film that grows is crowded and rough. Energies are electronic, with no zero-point energy unless they say so. The slab is Ir80, with its lowest 48 atoms held, in a cell of 1.19 nm² by 25 Å, with a dipole correction. Its k-mesh is 2×2 shifted for structures and 3×3 shifted for energies, which are extrapolated from a Gaussian smearing of 0.2 eV. Each energy had a search for lower electronic states. rev-vdW-DF2's also tested for a magnet, and the other methods have spin only where it found one. Wavenumbers are with the slab held still, so by the reduced mass the stretch of a bond to one of its atoms is too low, by up to about half where that atom is much the lighter. Reactants and products are each at their lowest found, and apart, from runs that aren't among those timed here. Atoms count as bonded within 1.22 times the sum of their covalent radii plus 0.1 Å, and hollows of different stacking aren't told apart.", "search": "The learned potential PET-MAD began 18 scans and 40 guesses with the bonds half made, and refined the lowest, which it also tried at 24 other places. Another learned potential climbed from 32 copies of the lowest tops. DFT tried 2 of the lowest paths, and a lower one may exist. Moves between sites and conformers are taken to be faster than the step. One calculator jumped between all these structures, which is the likely cause of any warning on its trajectory's energy.", "known_errors": ["Against 15 barriers of small molecules on Ru, Rh, Ir and NiAl, derived from measurements (three are those of functionals that match molecular beams, one of them RPBE), the mean absolute error was 0.41 eV (46% of the mean size) in rev-vdW-DF2, 0.50 (55%) in r²SCAN+rVV10, 0.35 (39%) in optB88-vdW and 0.16 (18%) in RPBE. On average rev-vdW-DF2 put the 7 from the gas 0.56 eV (77%) too low, the 5 splittings on the surface 0.29 eV (31%) too low and the 3 recombinations 0.28 eV (22%) too high. In rev-vdW-DF2, 29 differences between them of over 0.2 eV (0.87 on average) were 58% off, and 86% had the right sign. So rev-vdW-DF2 missed our pass mark (0.2 eV and 25%, with differences under 50% off and 85% right in sign). RPBE met it. Trends between faces are barely tested. No measured case had a halogen, a precursor or a large ligand, or was on Mo or a silicide.", "A random 162 steps were searched again on PET-MAD alone, about three times as hard and from another seed. In rev-vdW-DF2 its top was over 0.1 eV lower (about 14% of a typical barrier) in 24, and that much higher in 11. Only 10 of the lower ones were converged saddles that lead to the products, and those were at most 0.5 eV lower.", "As a test of the program alone, VASP made r²SCAN+rVV10 single points on the same structures for 1099 steps of smaller fragments without spin. Its barriers differed from our DFT code's by a mean 0.004 eV (0.6% of their mean size), and by at most 0.03."], "outcome": "The top is a saddle that was converged on DFT's forces, with a negative curvature along its mode. DFT relaxations from its two sides gave the structures before and after it. Those could stop at 0.05 eV/Å, so either may be a shelf and no true minimum.", "top_above_the_reactants_eV": {"rev-vdW-DF2": 1.34, "r²SCAN+rVV10": 1.41, "optB88-vdW": 1.32, "RPBE": 1.37, "range": "0.09 eV, 7% of their mean size (0.09 eV without RPBE)"}, "reaction_energy_eV": {"rev-vdW-DF2": -0.17, "r²SCAN+rVV10": -0.3, "optB88-vdW": -0.18, "RPBE": -0.04, "range": "0.26 eV, 151% of their mean size (0.13 eV without RPBE)", "signs": "agree"}, "rates": {"about": "By transition-state theory, at kT/h over the highest in free energy of the top and the two sides, with no tunnelling, diffusion or count of equivalent paths. Where two fragments meet, a constant is per site, and is to be multiplied by both coverages. The adsorbate's atoms vibrate harmonically on a rigid slab, with imaginary modes and those under 50 cm⁻¹ raised to that, which understates the entropy of what is loosely bound.", "°C": [200, 300, 400], "forward": {"rev-vdW-DF2_zero_point_change_to_the_top_eV": -0.04, "rev-vdW-DF2_prefactor_over_the_top_at_300_°C_per_s": "2.1e+12", "log10_rate_constant_per_s": {"rev-vdW-DF2": [-1.6, 0.9, 2.6], "r²SCAN+rVV10": [-2.3, 0.2, 2.0], "optB88-vdW": [-1.3, 1.1, 2.8], "RPBE": [-1.9, 0.6, 2.4], "range": [1.0, 0.9, 0.8], "range_without_RPBE": [1.0, 0.9, 0.8]}}, "backward": {"rev-vdW-DF2_zero_point_change_to_the_top_eV": -0.03, "rev-vdW-DF2_prefactor_over_the_top_at_300_°C_per_s": "9.1e+12", "log10_rate_constant_per_s": {"rev-vdW-DF2": [-2.8, 0.0, 1.9], "r²SCAN+rVV10": [-5.0, -1.8, 0.4], "optB88-vdW": [-2.7, 0.0, 2.0], "RPBE": [-1.8, 0.8, 2.7], "range": [3.2, 2.6, 2.3], "range_without_RPBE": [2.3, 1.8, 1.6]}}}, "in_rev-vdW-DF2": {"apart": {"COH*": "C to 4 Ir", "C*": "C to 4 Ir", "OH*": "O to 2 Ir"}, "along_the_path": {"before": {"eV_against_the_top_on_the_structures_mesh": -1.31, "parting_C1–O2_Å": 1.36, "bonded": "C to 4 Ir"}, "top": {"eV_against_the_top_on_the_structures_mesh": 0.0, "parting_C1–O2_Å": 1.97, "bonded": "C to 4 Ir; O to 1 Ir"}, "after": {"eV_against_the_top_on_the_structures_mesh": -1.32, "parting_C1–O2_Å": 3.37, "bonded": "C to 4 Ir; O to 2 Ir"}}, "at_the_top": {"bonds_to_the_slab_Å": {"C1–Ir(s)": [2.05, 2.05, 2.09, 2.1], "O2–Ir(s)": [2.12]}, "own_bonds_Å": {"O2–H3": 0.98}, "bader_charge_e": -0.71, "bader_charges_e": {"C1": -0.39, "O2": -0.86, "H3": 0.54}, "work_function_eV": {"clean": 5.81, "with_it": 5.76}, "d_band_centre_of_the_bonded_atoms_when_clean_eV": -2.02, "largest_move_of_a_slab_atom_Å": 0.21, "wavenumbers_cm-1": "295i 142 286 417 436 463 585 848 3572", "structure_Å": "C1 0.00 0.00 0.76; O2 -0.99 0.92 2.19; H3 -0.36 1.60 2.51; Ir(s) -1.33 -1.39 0.05; Ir(s) -1.42 1.42 0.18; Ir(s) 1.41 -1.41 0.08; Ir(s) 1.38 1.33 0.05"}}, "run_times": ["a search for a fragment's poses with the learned potential PET-MAD (83 atoms): 171 s on 16 vCPUs (Intel Xeon).", "a search for a step's saddles with the learned potential PET-MAD (83 atoms): 672 s on 16 vCPUs (Intel Xeon).", "rev-vdW-DF2 search for a saddle and its ends in our DFT code, with the learned potential PET-MAD choosing the steps (83 atoms): 1,216 s on 16 vCPUs (Intel Xeon).", "rev-vdW-DF2 relaxation of a slab in our DFT code (80 atoms): 58 s on 16 vCPUs (Intel Xeon).", "rev-vdW-DF2 single point on a slab in our DFT code, with a search for lower electronic states, 3 runs (80 to 83 atoms): 29 to 641 s each on 16 vCPUs (AMD EPYC, Intel Xeon).", "r²SCAN+rVV10 single point on a slab in our DFT code, with a search for lower electronic states, 2 runs (80 to 83 atoms): 193 to 231 s each on 16 vCPUs (AMD EPYC).", "optB88-vdW single point on a slab in our DFT code, with a search for lower electronic states, 2 runs (80 to 83 atoms): 49 to 75 s each on 16 vCPUs (AMD EPYC).", "RPBE single point on a slab in our DFT code, with a search for lower electronic states, 2 runs (80 to 83 atoms): 56 to 64 s each on 16 vCPUs (AMD EPYC).", "searches for saddles and their ends with a learned potential, and not DFT (83 atoms): 20 s on one shared H100.", "rev-vdW-DF2 force constants of an adsorbate by finite differences in our DFT code (83 atoms): 787 s on 16 vCPUs (Intel Xeon)."]}